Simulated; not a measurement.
{"formula": "Pd4Cu3", "space_group": "R-3m", "property": "electric field gradients and quadrupole couplings", "method": {"name": "r²SCAN", "program": "our DFT code", "known_error": "In our tests on 74 crystals, 83 quadrupole couplings of various elements lay typically 10% from the measured ones, and within 25% four times in five, though small ones can be far off."}, "notes": ["The gradients are for atoms at rest. Vzz is the tensor's principal value of largest size. A coupling is the size of eQVzz/h, for the isotope's tabulated quadrupole moment Q (Stone, IAEA, INDC(NDS)-0833, 2021). A site's number counts its element's sites in the structure's order."], "caution": "Some of these results are doubtful; see the notes after them.", "values": {"sites": {"Pd1": {"Vzz_1e21_V_per_m2": 0.62, "asymmetry": 0.0, "isotope": "105Pd", "quadrupole_coupling_size_MHz": 9.9, "highest_NQR_line_MHz": 2.97}, "Pd2": {"Vzz_1e21_V_per_m2": 1.77, "asymmetry": 0.0, "isotope": "105Pd", "quadrupole_coupling_size_MHz": 28.3, "highest_NQR_line_MHz": 8.49}, "Cu1": {"Vzz_1e21_V_per_m2": -0.9, "asymmetry": 0.0, "Vzz_axis": "along c (towards a neighbouring Pd)", "isotope": "63Cu", "quadrupole_coupling_size_MHz": 4.81, "highest_NQR_line_MHz": 2.41}, "Cu2": {"Vzz_1e21_V_per_m2": -0.08, "asymmetry": 0.0, "Vzz_axis": "along c (towards a neighbouring Pd)", "isotope": "63Cu", "quadrupole_coupling_size_MHz": 0.418, "highest_NQR_line_MHz": 0.209}}}, "structure": {"cell": {"a": 4.291, "c": 18.044}, "sites": [["Pd", "6c", 0, 0, 0.1411], ["Pd", "6c", 0, 0, 0.4208], ["Cu", "3a", 0, 0, 0], ["Cu", "6c", 0, 0, 0.2835]], "relaxed_in": "r²SCAN", "starting_structure": "a calculated one from the Alexandria database"}, "ground_state": {"method": "r²SCAN", "program": "our DFT code", "energy_above_hull_meV_per_atom": 94, "magnetic_order": "none"}, "notes_on_the_results": {"notes": ["At Cu2, a coarser mesh of k-points changes the gradient by 13%.", "By Löwdin's projections, Cu1's d orbitals hold 9.80 electrons, and dxy + dx²−y² − (dxz + dyz)/2 − dz² is +0.02, with z along the axis of Vzz; Cu2's d orbitals hold 9.78 electrons, and dxy + dx²−y² − (dxz + dyz)/2 − dz² is +0.02, with z along the axis of Vzz. These counts move charge from anions to cations, so they compare only between sites with like neighbours, and to about 0.03 electron. A positive imbalance makes Vzz more positive, but uneven p orbitals, which aren't counted, often outweigh it.", "The gradient at Pd1 and Pd2 is what is left of large parts that cancel. In our repeats of gradients over 0.3 × 10²¹ V/m² that passed our other checks, our DFT code's and VASP's sizes differed by over a quarter at 3 of 36 sites of Pd and 12 of 55 of Pt.", "At Pd1 and Pd2, a coarser mesh of k-points may change the gradient by up to a quarter, or by 0.04 × 10²¹ V/m² where it is small."]}, "run_times": {"this_property": ["Our DFT code, r²SCAN single point with electric field gradients (7 atoms, 5,324 k-points): 40 s on 16 vCPUs (Intel Xeon).", "Our DFT code, r²SCAN single point with electric field gradients (7 atoms, 2,048 k-points): 64 s on 4 vCPUs (Intel Xeon).", "Our DFT code, r²SCAN single point (7 atoms, 1,323 k-points): 57 s on 4 vCPUs (Intel Xeon).", "Together these used 19 vCPU-minutes."]}}